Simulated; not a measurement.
{"formula": "InVO4", "space_group": "P2/c", "property": "large polarons", "method": {"name": "r²SCAN, by Fröhlich's model and Feynman's solution of it, from the band masses, the Born charges and the vibrations at Γ", "program": "dft", "known_error": "In our tests on six simple semiconductors and halides, the electrons' coupling lay within 20% of the value that follows from measurements in five (listed by Devreese, arXiv:cond-mat/0004497) and was half of it in CuCl (whose measured phonon we took from memory), and holes, edges of d or f bands and compounds of Pb, Bi or Po weren't tested."}, "notes": ["Spin–orbit coupling is left out. Where an edge is made of the levels of In, other than s levels, it can change that carrier's mass severalfold, and the other values change with the mass.", "Masses are in electron masses, at the polar phonons' energy from each band edge, and α is the Fröhlich coupling. The model leaves out short-range forces, which can trap a carrier whatever its α.", "Here k is in the reciprocal vectors of the cell that is given.", "The remaining notes are on the crystal's structure and ground state.", "A real form can lie above another if it is made at high pressure or temperature. DFT can also misrank two forms, as r²SCAN puts rutile above anatase, and hcp Co above bcc.", "The gap in r²SCAN is typically 20 to 30% too narrow, by our tests."], "values": {"electron_frohlich_coupling": 3.41, "electron_polaron_binding_meV": 235, "electron_polaron_mass_m_e": 7.3, "hole_frohlich_coupling": 2.51, "hole_polaron_binding_meV": 169, "hole_polaron_mass_m_e": 3.1, "mean_longitudinal_polar_phonon_meV": 64}, "structure": {"cell": {"a": 4.737, "b": 5.631, "c": 4.942, "beta": 92.14}, "sites": [["In", "2e", 0, 0.2005, 0.25], ["V", "2f", 0.5, 0.681, 0.25], ["O", "4g", 0.2515, 0.1235, 0.6111], ["O", "4g", 0.2897, 0.4033, 0.0441]], "relaxed_in": "r²SCAN", "starting_structure": "a calculated one from the Materials Project"}, "ground_state": {"method": "r²SCAN", "program": "dft", "energy_above_hull_meV_per_atom": 57, "magnetic_order": "none"}, "notes_on_the_results": {"notes": ["ε∞ is 6.14 and ε₀ is 29.7, and 1/ε∞ − 1/ε₀, as a mean over directions, is 0.127. The longitudinal polar modes that screen most lie between 22 and 105 meV. One mean stands for them only roughly.", "Electrons, at the zone-boundary point k = (0, 0.5, 0): the conductivity mass is 2.8, and α uses ⟨√m⟩² = 3.2. Summed over the polar modes, α is 3.41, and with a mean phonon of 66 meV the length √(ħ/2mω) is 4.2 Å. The polaron is bound by 235 meV, and its mass is 7.3. With the band's anisotropy, the coupling adds to the polaron's mass, to first order, as α = 4.27 would in a round band. By direction and band, the masses run from about 1.8 to 13 or more, so one mass stands for them only roughly. So heavy a carrier, with so short a length, may really be a small polaron, which this model doesn't describe.", "Holes, at the zone-boundary point k = (0, 0.5, 0): the conductivity mass is 1.6, and α uses ⟨√m⟩² = 1.7. Summed over the polar modes, α is 2.51, and with a mean phonon of 65 meV the length √(ħ/2mω) is 5.9 Å. The polaron is bound by 169 meV, and its mass is 3.1. With the band's anisotropy, the coupling adds to the polaron's mass, to first order, as α = 3.24 would in a round band. By direction and band, the masses run from about 0.66 to 4.8 or more, so one mass stands for them only roughly. So heavy a carrier, with so short a length, may really be a small polaron, which this model doesn't describe.", "Each band within 0.12 eV of an edge is calculated out to 0.4 Å⁻¹ from it, and interpolated smoothly between the calculated directions. The conductivity mass is from the carriers' mean squared speed in those bands, by Boltzmann's weights. Their kT is set to two fifths of the phonons' energy, so that a parabolic band's current would be carried at that energy.", "For the coupling and the range of masses, a band is taken as a parabola in each direction, which understates α and the polaron's mass where it flattens further out. Where it doesn't reach the phonons' energy, the parabola is fitted where it comes nearest to that, and is rough. In the coupling, a split-off band counts by its Boltzmann factor at 300 K, or is left out if it's over 0.04 eV away and flat in some direction. A polaron's mass is the conductivity mass times the factor that Feynman's whole solution gives for the ellipsoid that best fits its band.", "The remaining notes are on the crystal's structure and ground state.", "The crystal lies 57 meV per atom above another structure of this formula, a measured one (COD 2106117) in space group Cmcm."]}, "run_times": {"this_property": ["r²SCAN DFPT Γ-point phonons, permittivity and Born charges with their ground state (12 atoms, 108 k-points, 144-point k-mesh for the field's response in a reduced basis): 3.7 min on 16 vCPUs (AMD EPYC).", "r²SCAN single point with band energies, 3 runs (12 atoms, 72 k-points): from 8 s (bands at 5 k-points) to 20 s (bands at 169 k-points) on 4 vCPUs, summing to 44 s.", "Together these used 62 vCPU-minutes."]}}